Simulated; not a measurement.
{"formula": "K3H5P4O14", "space_group": "C2/c", "property": "surface energy and band edges", "of": {"face": "(1 1 -1)", "terminations": ["H (out of HO), with 2 O (out of HO4) at 0.25 Å, O (out of HO) at 0.60 Å and H at 0.75 Å beneath it as cut", "H (out of HO), with HO2 (out of HO4) at 0.28 Å, O (out of HO) at 0.60 Å and H at 0.75 Å beneath it as cut"]}, "method": {"name": "r²SCAN on a slab", "program": "dft"}, "notes": ["The cut isn't flat, but goes round some atoms.", "The cut breaks 12.7 K–O (2.81 to 2.96 Å) and 1.1 H–O (1.20 Å) bonds per nm², besides 2.1 H···O (1.58 Å) hydrogen bonds, for the two new faces together.", "The slab's two sides differ, so its energy and stress are their means, and any pair of numbers is in the order of the terminations.", "The slab is bare and stoichiometric. A learned potential (PET-OMat) chose its cut.", "The remaining notes are on the crystal's structure and ground state.", "The gap in r²SCAN is typically 20 to 30% too narrow, by our tests."], "caution": "Some of these results are doubtful; see the notes after them.", "values": {"mean_surface_energy_J_per_m2": null, "ionisation_energy_eV": null, "electron_affinity_eV": null}, "structure": {"cell": {"a": 17.195, "b": 8.937, "c": 10.949, "beta": 128.98}, "sites": [["K", "4e", 0, 0.4402, 0.25], ["K", "8f", 0.1519, 0.0545, 0.3851], ["H", "4a", 0, 0, 0], ["H", "8f", 0.1733, 0.3196, 0.0532], ["H", "8f", 0.2501, 0.0316, 0.734], ["P", "8f", 0.0323, 0.2392, 0.9844], ["P", "8f", 0.1782, 0.3088, 0.6902], ["O", "8f", 0.0095, 0.0786, 0.9212], ["O", "8f", 0.0688, 0.2534, 0.1478], ["O", "8f", 0.0674, 0.3363, 0.6367], ["O", "8f", 0.1012, 0.3144, 0.9544], ["O", "8f", 0.1738, 0.3152, 0.5502], ["O", "8f", 0.2185, 0.1666, 0.788], ["O", "8f", 0.2374, 0.4424, 0.808]], "relaxed_in": "r²SCAN", "starting_structure": "a measured one from the Crystallography Open Database", "slab": {"atoms": 156, "thickness_A": 20.8, "surface_cell": {"a": 9.76, "b": 9.69, "gamma": 93.2}}}, "ground_state": {"method": "r²SCAN", "program": "dft", "energy_above_hull_meV_per_atom": 0, "magnetic_order": "none"}, "notes_on_the_results": {"notes": ["As cut, the slab has an electric field inside, from a polar cut or from charge that passes between its sides, and it wasn't relaxed. Another termination of this face needn't have one. Such a field tilts a slab's levels, and makes its energy depend on its thickness. So its figures are unreliable, and none is given as a value."], "on_the_method": {"known_error": "None applies, since it gives no value."}}, "run_times": {"this_property": ["The learned potential PET-OMat, first guess at the structure, which DFT may not use (52 atoms): 12 s on 4 vCPUs (Intel Xeon).", "The learned potential PET-OMat, screening and relaxations of candidate slabs, 7 runs: from 12 s (at most 128 atoms) to 11 min (at most 200 atoms, 6 faces) on 16 vCPUs, summing to 43 min.", "r²SCAN relaxation in a fixed cell, 4 runs (4 k-points, cell with vacuum): from 80 s (104 atoms, 13 steps) to 2.0 min (156 atoms, 10 steps) on 16 vCPUs (AMD EPYC), summing to 6.2 min.", "r²SCAN single point, 20 runs: from 14 s (52 atoms, 3×3×3 k-mesh) to 15 min (260 atoms, 24 k-points, cell with vacuum) on 16 vCPUs, summing to 50 min.", "r²SCAN single point with band energies, 3 runs: from 9 s (52 atoms, 16 k-points, bands at 1 k-point) to 2.3 min (156 atoms, 9 k-points, bands at 14 k-points, cell with vacuum) on 16 vCPUs (AMD EPYC), summing to 3.9 min.", "HSE06 single point with band energies (52 atoms, 16 k-points, bands at 2 k-points): 36 s on 32 vCPUs (Intel Xeon).", "HSE06 single point, 2 runs (104 atoms, 4 k-points, cell with vacuum): 4.2 to 4.3 min each on 16 vCPUs (Intel Xeon).", "Together these used 30 vCPU-hours.", "These runs were for 5 cuts of its faces together."]}}